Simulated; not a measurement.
{"formula": "Cs3KCa2F9", "space_group": "P-3m1", "property": "band gap", "method": {"name": "HSE06, without phonons or spin–orbit coupling", "program": "dft", "known_error": "In our tests HSE06 and r²SCAN disagreed on which magnets are half-metals, as on Co₂MnSi and Co₂FeSi, and we have no test of one spin's gap against measurement."}, "notes": ["HSE06 exaggerates a metal's splitting of the spins, and can make a half-metal of one that really has no such gap, or no moments.", "The calculation keeps the crystal's symmetry, so it could miss a gap that needs orbitals or charges to order, or atoms to pair.", "The remaining notes are on the crystal's structure and ground state.", "r²SCAN can give a metal moments that are too large, or that the real one lacks, and can choose the wrong order."], "caution": "The crystal's structure or ground state is in some doubt; see the notes after the results.", "structure": {"cell": {"a": 6.543, "c": 8.182}, "sites": [["Cs", "1a", 0, 0, 0], ["Cs", "2d", "1/3", "2/3", 0.3468], ["K", "1b", 0, 0, 0.5], ["Ca", "2d", "1/3", "2/3", 0.8533], ["F", "3e", 0.5, 0, 0], ["F", "6i", 0.1792, 0.8208, 0.6847]], "relaxed_in": "r²SCAN", "starting_structure": "a calculated one from the Alexandria database"}, "values": {"band_gap_eV": 0.0, "gap_of_one_spin_eV": 9.03, "sizes_of_the_largest_moments_within_atomic_spheres_μB": {"F": 0.16}}, "ground_state": {"method": "r²SCAN", "program": "dft", "energy_above_hull_meV_per_atom": 60, "band_gap_eV": 0.0, "magnetic_order": "ferromagnetic", "kind_of_order_is_decided_in_this_method": false}, "notes_on_the_results": {"notes": ["It is a half-metal in HSE06: the majority spin has a gap of 9.03 eV, with the Fermi level about 0.7 eV above the gap's lower edge.", "In r²SCAN it is a half-metal too.", "The remaining notes are on the crystal's structure and ground state.", "The magnetic order is undecided, since the lowest states are too close to rank with confidence.", "The ground state's Fermi level lies less than 0.1 eV below a gap of about 7.5 eV, with 1 hole between them for every 15 atoms. The crystal's carriers and moments are those of holes in its anions' p bands. A functional without exact exchange spreads such holes too far, and so can a hybrid on the same symmetric structure. A real crystal would probably trap them, on single anions or in bonds between two, and not be a magnetic metal."]}, "run_times": {"this_property": ["HSE06 single point with band energies (15 atoms, 4×4×4 k-mesh, bands at 3 k-points, spin-polarised): 85 s on 16 vCPUs (Intel Xeon)."]}}